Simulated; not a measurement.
{"formula": "K2NpSnCl8", "space_group": "P2/m", "property": "electric field gradients and quadrupole couplings", "method": {"name": "r²SCAN+U (U = 1 eV on Np)", "program": "dft", "known_error": "In our tests on 74 crystals, none a known magnet or with a U, 83 quadrupole couplings lay typically 10% from the measured ones, but small ones can be far off, and in four salts with nearly degenerate d orbitals Fe's Mössbauer splittings were mostly 1.6 to 3 times too large."}, "notes": ["The gradients are for atoms at rest. Vzz is the tensor's principal value of largest size. A coupling is the size of eQVzz/h, for the isotope's tabulated quadrupole moment Q (Stone, IAEA, INDC(NDS)-0833, 2021). A site's number counts its element's sites in the structure's order.", "Spin–orbit coupling is left out, which can move the gradients at and beside Np and Sn. In our tests it moved some heavy elements' by next to nothing, and Bi's in Bi₂Se₃ by over half.", "The gradients are those of the magnetic state, whose order, uneven filling of the orbitals or slight distortion can give a site a gradient or an asymmetry that the structure's symmetry forbids. Where it makes a site's atoms differ, the largest is given. An NQR line leaves out the hyperfine field of that order, which would split it.", "The remaining notes are on the crystal's structure and ground state.", "The ground state's moments on neptunium are the spins alone, without the orbital moments that spin–orbit coupling brings. The real moments on neptunium, and their order, may be quite different, or they may vanish.", "r²SCAN+U can choose the wrong magnetic order, or give one to a crystal that really has none."], "caution": "The crystal's structure or ground state is in some doubt; see the notes after the results.", "values": {"sites": {"K": {"Vzz_1e21_V_per_m2": 1.36, "asymmetry": 0.6, "isotope": "39K", "quadrupole_coupling_size_MHz": 1.99, "highest_NQR_line_MHz": 1.05}, "Np": {"Vzz_1e21_V_per_m2": null}, "Sn": {"Vzz_1e21_V_per_m2": -18.8, "asymmetry": 0.21}, "Cl1": {"Vzz_1e21_V_per_m2": 6.14, "asymmetry": 0.09, "Vzz_axis": "towards a neighbouring Np", "isotope": "35Cl", "quadrupole_coupling_size_MHz": 12.1, "highest_NQR_line_MHz": 6.07}, "Cl2": {"Vzz_1e21_V_per_m2": 6.53, "asymmetry": 0.03, "Vzz_axis": "towards a neighbouring Sn", "isotope": "35Cl", "quadrupole_coupling_size_MHz": 12.9, "highest_NQR_line_MHz": 6.45}, "Cl3": {"Vzz_1e21_V_per_m2": -6.47, "asymmetry": 0.62, "Vzz_axis": "at 88° to its shortest bond (to Np)", "isotope": "35Cl", "quadrupole_coupling_size_MHz": 12.8, "highest_NQR_line_MHz": 6.79}}}, "structure": {"cell": {"a": 6.614, "b": 8.742, "c": 7.006, "beta": 92.16}, "sites": [["K", "2i", 0, 0.2537, 0], ["Np", "1g", 0.5, 0, 0.5], ["Sn", "1h", 0.5, 0.5, 0.5], ["Cl", "2m", 0.2772, 0, 0.1862], ["Cl", "2n", 0.2572, 0.5, 0.1839], ["Cl", "4o", 0.2797, 0.2242, 0.6346]], "relaxed_in": "r²SCAN+U (U = 1 eV on Np)", "starting_structure": "a calculated one from the Alexandria database"}, "ground_state": {"method": "r²SCAN+U", "program": "dft", "energy_above_hull_meV_per_atom": 105, "magnetic_order": "ferromagnetic", "kind_of_order_is_decided_in_this_method": false}, "notes_on_the_results": {"notes": ["In 10²¹ V/m², Vzz comes out as +17.1 (asymmetry 0.12) at Np. That isn't given as a value, since the f shell may be partly filled, and this calculation can't be relied on for which of its orbitals are filled.", "By Löwdin's projections, Cl1's p orbital along the axis of Vzz holds 1.74 electrons, and the two across it 1.87 each on average; Cl2's p orbital along the axis of Vzz holds 1.78 electrons, and the two across it 1.94 each on average; Cl3's p orbital along the axis of Vzz holds 1.88 electrons, and the two across it 1.76 each on average. These counts move charge from anions to cations, so they compare only between sites with like neighbours, and to about 0.03 electron. In our tests an imbalance of under 0.2 electron followed the gradient poorly.", "The remaining notes are on the crystal's structure and ground state.", "The magnetic order is undecided, since the lowest states are too close to rank with confidence.", "The electrons with a U may settle in several states, and this is the lowest that a search found in this cell."]}, "run_times": {"this_property": ["r²SCAN+U single point with electric field gradients (12 atoms, 96 k-points, spin-polarised): 42 s on 16 vCPUs (Intel Xeon).", "r²SCAN+U single point (12 atoms, 96 k-points, spin-polarised): 49 s on 16 vCPUs (Intel Xeon).", "Together these used 24 vCPU-minutes."]}}